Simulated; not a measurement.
{"film": "Mo", "face": "Mo(110)", "precursor": "MoH2Cp2", "co_reactants": ["(CH3)2NNH2"], "abbreviations": {"CpH": "cyclopentadiene, C5H6", "Cp": "cyclopentadienyl, C5H5"}, "about": "A calculated cycle of thermal atomic layer deposition (ALD), in growth on one face of the film itself, so it says nothing of nucleation on another material. Its values are calculated, and use a measurement only where they say so. The precursor and the process may never have been tried, and volatility wasn't calculated. * marks an adsorbed species, (g) a gas and (s) a solid. Formulas show which atoms are joined, and no multiple bonds.", "caveat": "In rev-vdW-DF2's tests of this slab with Cl, CO and an adatom, a finer k-mesh than the energies' moved an energy of adsorption by up to 0.03 eV (1.5%), a wider cell (where the site was the same) by 0.02 eV (0.8%), and more held layers by 0.02 eV (0.9%), where the percentages are of those energies' mean size. ", "series": ["Thermal ALD on Mo(110) with (CH3)2NNH2, in which the metal's precursor changes", "Thermal ALD on Mo(110) from MoH2Cp2, in which the co-reactant changes", "Thermal ALD from MoH2Cp2 and (CH3)2NNH2, in which the film or its face changes"], "conditions": "MoH2Cp2 at 10 Pa for 2 s, then (CH3)2NNH2 at 100 Pa for 10 s, each followed by 5 s in vacuum.", "method": {"slab": "The slab was cut from the crystal at rev-vdW-DF2's lattice (a = 3.149 Å), and is 6.7 Å thick, with its lowest 50% of atoms held.", "dft": "Plane-wave PAW DFT in our DFT code. Each adsorbed fragment and each step was calculated alone on a slab about 11 to 14 Å wide. Learned potentials proposed poses and paths, and rev-vdW-DF2 gave the structures and the adsorbates' harmonic vibrations. r²SCAN+rVV10, optB88-vdW and RPBE are single points on those. optB88-vdW is close kin to rev-vdW-DF2, so their agreement shows little. RPBE has no dispersion, and can leave a molecule unbound on those structures, which acts as a false barrier to its landing, so its kinetics means little for bulky precursors.", "network": "The steps were listed by rule: the loss of each ligand, the scissions of small fragments, chosen transfers of H and of ligands, and the ways to volatile products. A step outside that list may be faster. A metal complex or silane that any of our cycles doses is taken only in the pose in which it lands, even where a step makes it on the face. Some have a form that is lower by 0.2 to about 2 eV, so such a step can be far too slow. A larger ligand breaks down only by the one or two routes that a rough search with the learned potential PET-MAD found easiest, and takes H in one order. That choice matters: for one Ru precursor, adding other cycles' carbon fragments cut the growth 7 to 600 times, and the precursor's own deposition thousands of times.", "rates": "Harmonic transition-state theory, on the adsorbates' own modes less a saddle's lowest, with those under 50 cm⁻¹ raised to that, and ideal gases with their full entropy. There's no tunnelling, and equivalent paths count once. Diffusion and a molecule's landing in its adsorbed state are assumed to have no barrier. An atom joins or leaves a solid, with no barrier, as a bare adatom. On a flat face a lone one usually lies well above the solid, so the last ligand may leave more easily at a real step or island. A metal atom can also do so with one of the face's O, as at a kink, and in a further run with one halogen. Either can give etching, which may or may not be real. Where DFT's layers of a compound film's own elements, or of Al or Zn, gather into islands, atoms also pass straight between those and the solids, which can speed etching as well as growth, though a step's values are a lone adatom's. Other atoms first have to leave theirs.", "simulation": "Our own mean-field rate equations, with 15 sites a nm² and nothing fitted to measurements, ran from the clean face for up to 100 cycles. Residues can go on building up for thousands, so even a growth that isn't marked as still changing may later fall, or stop. By-products never return, one with a metal, Si or B but no C or H leaves no faster than its vapour pressure in that functional allows (where it isn't also a reactant, and the calculated solids and 100 Pa of O2 can make it up; RPBE's is often many powers of ten above the others', and can give false etching), and the face keeps its structure. In a cycle, residues stay on top and block the face, and a solid that their chemical potentials favour is only noted. The precursor was also run by itself, on the steps that all its cycles on this face share, and once more with its metal's carbides, nitrides, oxides and phosphides free to grow and one atomic layer of the film within reach. Any carbon of its own can also become graphite, with no barrier, in a third such run, and in no other. In those three its own O, and its N except on a nitride, are crowded as its other fragments are. No other solid has a surface of its own, so the model can miss the growth of an oxide that ends a real window. The cycles ended sooner only where they repeated exactly, or were very slow to integrate. Any others are marked as still changing if their deposit varied by over 5% plus 0.005 atoms a nm² in the last 30, unless they swing. A swing's mean can depend on the time steps. Bare foreign adatoms that are under 1e-20 a site name no solid, unless the face also holds islands of them, or bare carbon chains.", "crowding": "A fragment's binding weakens as in DFT's layers of it, or of one with the same two or more atoms other than H, and steeply beyond the densest, which a small cell can make too sharp for a large ligand. Any other, and NH3, is raised by the layer's spreading pressure times its van der Waals footprint, and if it's volatile by at most its binding. Any attraction in DFT's layers is left out, unless single atoms gather into islands. A gas with a calculated vapour pressure counts as volatile above 1e-4 Pa, a sharp switch that can itself start or stop the growth. Only this cycle's own layers lend their curves, so another cycle on this face may crowd the same fragment differently. A molecule that may lie on top of the layer takes almost no room, so one that evaporates slowly can pile up past a layer. A metal complex's saddle is raised as its reactants are, and any other by the mean of its two sides. There are no hydrogen bonds between unlike species, so NH3 and H2O are hindered too much. In 5678 of our rev-vdW-DF2 calculations of a fragment or a saddle in a layer of another, made after this rule was chosen, the mean rise was 0.52 eV, and 0.80 eV by this rule, whose mean error was 0.50 eV (77% of the rises' mean size). 40% of those layers were of O, CO, Cl or F, and 75% on pure metals. A full layer can jam, since a step's products need their whole size in it, which can give a false lack of growth. Growth can be very sensitive to those sizes: making one residue 7% smaller cut one cycle's a hundredfold, and giving fragments that differ only in H their own sizes, in place of one, moved some onsets by over 200 K, in several functionals alike. The model also assumes that H crowds only H, that bare metal atoms crowd only each other, that a co-reactant's own O, N, halogen, Si, B, Al or Zn species crowd only each other (but for O beside a halide or oxide precursor), and that all the rest crowd each other. In DFT's layers those groups do crowd each other. The assumption stands in for a real layer's defects and for reactions on top of it, so the groups' amounts can add up to more than a real face holds. One further run has a single group. Where a layer was calculated in two cells, and its lone fragment binds more strongly in the wider one than in the narrower, that gain is left out, as is any smaller repulsion."}, "checks_against_measurements": ["This model missed our pass mark against published processes (70% of each outcome right, and temperatures within 50 K, better than guessing their median and 75% in order). So did an earlier version, whose cases guided its changes. It ran at its own doses, on flat faces, and is fitted to no case, but wasn't built blind to any. Growth counted, self-limited or not, at any temperature that the paper tried, unless one foreign solid stayed favoured. The figures are rev-vdW-DF2's. Its new cases are too few for a pass. Of 6 processes that grew the metal, it grew it in 3, but all of those are just old cases with one more dose. In 6 that grew an oxide or a nitride, it grew no metal, but nothing else either. For 7 precursors, its temperatures of decomposition were a mean 219 K from the published ones (42% of the absolute temperature; +162 K with its sign), or 120 K (23%; +40 K) if their carbon can become graphite, against 85 K for guessing their median. Many of the published ones are only upper bounds, and one is disputed. On the old cases, which are no test of the changes, it grew the metal in 19 of the 24 that did (RPBE in 4, and rev-vdW-DF2 in 2 if every adsorbate crowds every other), and wrongly in 3 of the 11 that didn't. It was off by 78 K (16%; +58 K) in 18 lowest reported temperatures of growth, against 47 K for guessing, and by 267 K (50%; +255 K) in 8 of decomposition, or 126 K (24%; +37 K) with graphite, against 86 K. Temperatures outside 50 to 650 °C count as those ends, and without graphite 9 of the 15 precursors didn't decompose below 650 °C. Most of the processes that grew the metal burn the ligands of Ru, Rh or Ir, and none confirms the model's growth from a chloride, or of a silicide or an aluminide.", "Against the tabulated enthalpies of 26 whole reactions of 12 precursors (halides, carbonyls and RuO₄), for each molecule of precursor, the mean absolute error was 1.57 eV (47% of the mean size) in rev-vdW-DF2, 1.59 (47%) in r²SCAN+rVV10, 1.94 (57%) in optB88-vdW and 1.76 (52%) in RPBE. Every one was too far uphill in every method, so the methods' spread doesn't show this error. VASP repeated three of them in all but RPBE, and was a further 0.05 to 0.36 eV uphill (2% to 13% of the error). In rev-vdW-DF2, 93 differences between them of over 0.3 eV (5.1 on average) were 15% off, and 95% had the right sign. So rev-vdW-DF2 missed our pass mark (0.5 eV and 15%). For 3 that burn two precursors' ligands, the mean absolute error was 5.53 eV (8.9% of the mean size) in rev-vdW-DF2, 4.46 (7.1%) in r²SCAN+rVV10, 5.67 (9.1%) in optB88-vdW and 4.88 (7.8%) in RPBE. So rev-vdW-DF2 missed our pass mark (the same).", "Against 15 barriers of small molecules on Ru, Rh, Ir and NiAl, derived from measurements (three are those of functionals that match molecular beams, one of them RPBE), the mean absolute error was 0.41 eV (46% of the mean size) in rev-vdW-DF2, 0.50 (55%) in r²SCAN+rVV10, 0.35 (39%) in optB88-vdW and 0.16 (18%) in RPBE. On average rev-vdW-DF2 put the 7 from the gas 0.56 eV (77%) too low, the 5 splittings on the surface 0.29 eV (31%) too low and the 3 recombinations 0.28 eV (22%) too high. In rev-vdW-DF2, 29 differences between them of over 0.2 eV (0.87 on average) were 58% off, and 86% had the right sign. So rev-vdW-DF2 missed our pass mark (0.2 eV and 25%, with differences under 50% off and 85% right in sign). RPBE met it. Trends between faces are barely tested. No measured case had a halogen, a precursor or a large ligand, or was on Mo or a silicide.", "Against 9 binding energies of H, O and small molecules on Ru, Rh and Ir, derived from measurements, the mean absolute error was 0.33 eV (29% of the mean size) in rev-vdW-DF2, 0.49 (43%) in r²SCAN+rVV10, 0.33 (29%) in optB88-vdW and 0.29 (25%) in RPBE. In rev-vdW-DF2, all of them were too strong. RPBE's error is mostly that of NH₃ and two alkanes, which it binds too weakly or not at all. In rev-vdW-DF2, 7 differences between them of over 0.2 eV (0.61 on average) were 25% off, and 100% had the right sign. So rev-vdW-DF2 missed our pass mark (0.2 eV and 25%, with differences under 50% off and 85% right in sign). Trends between faces are barely tested. No measured case had a halogen, a precursor or a large ligand, or was on Mo or a compound."], "this_network": {"fragments": 84, "steps": {"with a saddle": 128, "with no saddle on their lowest proposed path": 1, "with an estimated top": 6}, "layers": 13}, "how_steps_are_given": "Each functional's list is the reaction energy and the barrier (electronic, in eV), and log10 of the rate constant per second at 200, 300 and 400 °C. All are for the bare face, and count from reactants that lie apart, so crowding changes them. A rate is the constant times each reactant's coverage, and a landing's is for one site at its dose's pressure. The bonds and the prefactor are rev-vdW-DF2's, and the prefactor goes with the electronic barrier at 300 °C. The lists of fastest steps rank only scissions, chosen transfers and desorption, and not additions or most other reverse steps, which may be faster.", "cycle": {"simulation": "rev-vdW-DF2's at 400 °C", "outcome": "no growth of Mo, with solid C favoured", "route": "A closed route for one unit of film, which doesn't run at any useful rate. It's pieced together from the commonest steps in any of that simulation's cycles, with a preference for taking up a co-reactant and for ordinary by-products.", "net": {"reaction": "MoH2Cp2(g) + 4/3 (CH3)2NNH2(g) → Mo(s) + 2 cyclo[CH2CH2CH2CHCH](g) + 4/3 CH3NCH2(g) + 2/3 N2(g)", "electronic energy, and free energy at 200, 300 and 400 °C with each gas at 1 bar, in eV": {"rev-vdW-DF2": [-1.43, -2.82, -3.1, -3.39], "r²SCAN+rVV10": [-1.34, -2.73, -3.02, -3.3], "optB88-vdW": [-1.59, -2.97, -3.26, -3.54], "RPBE": [-2.1, -3.48, -3.77, -4.05]}, "agreement": "The functionals agree on the sign at 300 °C, where they differ by up to 0.75 eV, or 23% of its mean size.", "by_other_methods": {"about": "Enthalpy at 298 K, partly from measurement. The gases and the solid's free atoms are in each method, in Gaussians, with rev-vdW-DF2's vibrations. The atoms condense by their elements' measured enthalpies of sublimation (CRC Handbook, 2000), and a compound forms from its elements in rev-vdW-DF2. It has no spin–orbit coupling, whose lowering of a heavy atom would put deposition further downhill. No rate or simulation uses it. Against the tabulated enthalpies of 12 reductions of gaseous halides and oxides by H₂, the mean absolute error was 0.46 eV (20% of the mean size) in ωB97M-V, 0.55 (23%) in ωB97M(2) and 0.35 (15%) in CCSD(T). So ωB97M-V missed our pass mark (0.5 eV and 15%). On the 26 reactions by which the slabs' methods were checked, the mean absolute error was 0.72 eV (21% of the mean size) in ωB97M-V, 0.85 (25%) in ωB97M(2) and 0.32 (9.4%) in CCSD(T). On the 3 that burn ligands, the mean absolute error was 1.68 eV (2.7% of the mean size) in ωB97M-V, 1.68 (2.7%) in ωB97M(2) and 0.32 (2.1%) in CCSD(T) (on the 1 that gave a value). No scored case had Rh or Ir.", "enthalpy_at_25_°C_eV": {"CCSD(T)": -2.19, "ωB97M-V": -2.37, "ωB97M(2)": -1.83}}}, "doses": [{"dose": "MoH2Cp2", "sum": "MoH2Cp2(g) + 2 CCHCHCC* → Mo(s) + 2 cyclo[CH2CH2CH2CHCH](g) + 5 C2*", "steps": [{"step": "MoH2Cp2(g) → MoH2Cp2*", "rev-vdW-DF2": [-4.62, 0.0, 3.7, 3.7, 3.7], "r²SCAN+rVV10": [-5.03, 0.0, 3.7, 3.7, 3.7], "optB88-vdW": [-4.42, 0.0, 3.7, 3.7, 3.7], "RPBE": [-2.34, 0.0, 3.7, 3.7, 3.7]}, {"step": "MoH2Cp2* → MoHCp2* + H*, with no saddle by assumption", "note": "Many starts of MoH2Cp2* fell apart as they relaxed on the learned potential PET-MAD, so the simulation lets it split and rejoin with no saddle, beside any path that has one. DFT didn't test that.", "reaction_energy_eV": {"rev-vdW-DF2": -0.2, "r²SCAN+rVV10": -0.22, "optB88-vdW": -0.19, "RPBE": -0.21}}, {"step": "MoHCp2* → MoCp2* + H*", "rev-vdW-DF2": [-0.12, 0.1, 12.2, 12.3, 12.4], "r²SCAN+rVV10": [-0.17, 0.11, 12.1, 12.2, 12.3], "optB88-vdW": [-0.11, 0.11, 12.1, 12.2, 12.4], "RPBE": [-0.11, 0.12, 11.9, 12.1, 12.2], "bonds_at_the_saddle": "Mo–H 2.58 Å", "log10_prefactor": 13.2}, {"step": "MoCp2* → Mo(Cp)* + (Cp)*", "rev-vdW-DF2": [-0.1, 0.43, 8.1, 9.0, 9.7], "r²SCAN+rVV10": [-0.09, 0.48, 7.5, 8.6, 9.3], "optB88-vdW": [-0.06, 0.29, 9.6, 10.3, 10.8], "RPBE": [0.15, 0.16, 11.0, 11.4, 11.8], "bonds_at_the_saddle": "Mo–C 3.42 Å", "log10_prefactor": 12.8}, {"step": "Mo(Cp)* → Mo* + (Cp)*", "rev-vdW-DF2": [-0.03, 0.15, 11.0, 11.3, 11.5], "r²SCAN+rVV10": [-0.05, 0.18, 10.7, 11.1, 11.3], "optB88-vdW": [-0.07, 0.11, 11.4, 11.7, 11.9], "RPBE": [-0.12, 0.11, 11.4, 11.6, 11.8], "bonds_at_the_saddle": "Mo–C 3.27 Å", "log10_prefactor": 12.6}, {"step": "CCHCHCC* → CHCC* + CHC*", "times": "2", "rev-vdW-DF2": [-0.28, 1.07, 2.7, 4.6, 5.9], "r²SCAN+rVV10": [-0.41, 1.03, 3.1, 4.9, 6.1], "optB88-vdW": [-0.2, 1.16, 1.7, 3.7, 5.1], "RPBE": [-0.21, 1.17, 1.6, 3.6, 5.1], "bonds_at_the_saddle": "C–C 1.90 Å", "log10_prefactor": 13.9}, {"step": "CHCC* → C2* + CH*", "times": "2", "rev-vdW-DF2": [-0.85, 0.48, 8.3, 9.1, 9.8], "r²SCAN+rVV10": [-0.97, 0.49, 8.2, 9.1, 9.7], "optB88-vdW": [-0.89, 0.47, 8.4, 9.2, 9.8], "RPBE": [-0.89, 0.48, 8.3, 9.2, 9.8], "bonds_at_the_saddle": "C–C 1.95 Å", "log10_prefactor": 13.4}, {"step": "CHC* → C2* + H*", "times": "2", "rev-vdW-DF2": [-0.15, 1.0, 3.8, 5.5, 6.6], "r²SCAN+rVV10": [-0.21, 1.02, 3.6, 5.3, 6.5], "optB88-vdW": [-0.14, 1.05, 3.3, 5.1, 6.3], "RPBE": [-0.1, 1.05, 3.3, 5.0, 6.3], "bonds_at_the_saddle": "C–H 1.39 Å", "log10_prefactor": 14.3}, {"step": "CH* → C* + H*", "times": "2", "rev-vdW-DF2": [-0.01, 1.11, 2.3, 4.2, 5.5], "r²SCAN+rVV10": [-0.03, 1.18, 1.5, 3.5, 4.9], "optB88-vdW": [0.04, 1.17, 1.6, 3.6, 5.0], "RPBE": [0.16, 1.24, 0.9, 3.0, 4.5], "bonds_at_the_saddle": "C–H 1.53 Å", "log10_prefactor": 13.9}, {"step": "(Cp)* + H* → CpH*", "times": "2", "rev-vdW-DF2": [0.68, 0.93, 3.5, 5.2, 6.4], "r²SCAN+rVV10": [0.73, 0.98, 2.9, 4.7, 6.0], "optB88-vdW": [0.66, 0.98, 3.0, 4.7, 6.0], "RPBE": [0.63, 0.95, 3.3, 5.0, 6.2], "bonds_at_the_saddle": "C–H 1.48 Å", "log10_prefactor": 13.3}, {"step": "CpH* + H* → cyclo[CH2CH2CHCHCH]*", "times": "2", "rev-vdW-DF2": [0.62, 0.76, 4.8, 6.2, 7.3], "r²SCAN+rVV10": [0.7, 0.84, 4.0, 5.6, 6.8], "optB88-vdW": [0.57, 0.77, 4.7, 6.2, 7.3], "RPBE": [0.46, 0.73, 5.2, 6.6, 7.6], "bonds_at_the_saddle": "C–H 1.50 Å", "log10_prefactor": 13.0}, {"step": "cyclo[CH2CH2CHCHCH]* + H* → cyclo[CH2CH2CH2CHCH]*", "times": "2", "rev-vdW-DF2": [0.28, 0.62, 6.0, 7.1, 7.9], "r²SCAN+rVV10": [0.32, 0.65, 5.7, 6.9, 7.8], "optB88-vdW": [0.24, 0.68, 5.4, 6.7, 7.5], "RPBE": [0.13, 0.67, 5.5, 6.7, 7.6], "bonds_at_the_saddle": "C–H 1.54 Å", "log10_prefactor": 12.6}, {"step": "cyclo[CH2CH2CH2CHCH]* → cyclo[CH2CH2CH2CHCH](g)", "times": "2", "rev-vdW-DF2": [1.84, 1.84, -1.8, 1.6, 4.0], "r²SCAN+rVV10": [2.09, 2.09, -4.5, -0.6, 2.1], "optB88-vdW": [1.73, 1.73, -0.7, 2.5, 4.8], "RPBE": [0.56, 0.56, 11.8, 12.8, 13.1], "log10_prefactor": 17.8}, {"step": "2 C* → C2*", "rev-vdW-DF2": [-0.13, 1.65, -4.3, -1.3, 0.9], "r²SCAN+rVV10": [-0.1, 1.72, -5.0, -1.9, 0.4], "optB88-vdW": [-0.21, 1.57, -3.5, -0.6, 1.4], "RPBE": [-0.35, 1.39, -1.5, 1.1, 2.8], "bonds_at_the_saddle": "C–C 2.06 Å", "log10_prefactor": 13.2}, {"step": "Mo* → Mo(s)", "reaction_energy_eV": {"rev-vdW-DF2": -1.12, "r²SCAN+rVV10": -1.18, "optB88-vdW": -1.03, "RPBE": -0.99}}]}, {"dose": "(CH3)2NNH2", "sum": "4/3 (CH3)2NNH2(g) + 5 C2* → 2 CCHCHCC* + 4/3 CH3NCH2(g) + 2/3 N2(g)", "steps": [{"step": "(CH3)2NNH2(g) → (CH3)2NNH2*", "times": "4/3", "rev-vdW-DF2": [-1.78, 0.0, 5.0, 5.0, 4.9], "r²SCAN+rVV10": [-1.97, 0.0, 5.0, 5.0, 4.9], "optB88-vdW": [-1.8, 0.0, 5.0, 5.0, 4.9], "RPBE": [-0.61, 0.0, 5.0, 4.8, 4.2]}, {"step": "(CH3)2NNH2* → N(CH3)2* + NH2*", "times": "4/3", "rev-vdW-DF2": [-2.32, 0.34, 10.8, 11.3, 11.7], "r²SCAN+rVV10": [-2.42, 0.45, 9.6, 10.3, 10.8], "optB88-vdW": [-2.35, 0.29, 11.3, 11.7, 12.0], "RPBE": [-2.22, 0.32, 10.9, 11.4, 11.8], "bonds_at_the_saddle": "N–N 1.84 Å", "log10_prefactor": 14.3}, {"step": "N(CH3)2* → CH3NCH2* + H*", "times": "4/3", "rev-vdW-DF2": [-0.8, 0.67, 7.1, 8.1, 8.8], "r²SCAN+rVV10": [-0.91, 0.65, 7.3, 8.3, 8.9], "optB88-vdW": [-0.7, 0.78, 5.9, 7.1, 8.0], "RPBE": [-0.68, 0.76, 6.1, 7.3, 8.1], "bonds_at_the_saddle": "C–H 1.40 Å", "log10_prefactor": 14.0}, {"step": "CH3NCH2* → CH3NCH2(g)", "times": "4/3", "rev-vdW-DF2": [2.67, 2.67, -10.3, -5.4, -2.0], "r²SCAN+rVV10": [2.92, 2.92, -13.1, -7.7, -4.0], "optB88-vdW": [2.59, 2.59, -9.5, -4.8, -1.5], "RPBE": [1.6, 1.6, 1.0, 3.9, 5.9], "log10_prefactor": 18.0}, {"step": "C2* → 2 C*", "rev-vdW-DF2": [0.13, 1.78, -5.2, -2.0, 0.3], "r²SCAN+rVV10": [0.1, 1.82, -5.6, -2.3, 0.1], "optB88-vdW": [0.21, 1.78, -5.1, -1.9, 0.4], "RPBE": [0.35, 1.74, -4.7, -1.5, 0.7], "bonds_at_the_saddle": "C–C 2.06 Å", "log10_prefactor": 13.7}, {"step": "NH2* → NH* + H*", "times": "4/3", "rev-vdW-DF2": [-0.92, 0.52, 9.3, 10.0, 10.5], "r²SCAN+rVV10": [-1.03, 0.5, 9.5, 10.1, 10.6], "optB88-vdW": [-0.89, 0.59, 8.5, 9.3, 9.9], "RPBE": [-0.81, 0.62, 8.2, 9.1, 9.7], "bonds_at_the_saddle": "N–H 1.27 Å", "log10_prefactor": 14.5}, {"step": "NH* → H* + N*", "times": "4/3", "rev-vdW-DF2": [-0.2, 1.16, 2.6, 4.5, 5.9], "r²SCAN+rVV10": [-0.25, 1.21, 2.1, 4.1, 5.5], "optB88-vdW": [-0.2, 1.22, 2.0, 4.0, 5.4], "RPBE": [-0.2, 1.19, 2.4, 4.3, 5.7], "bonds_at_the_saddle": "N–H 1.30 Å", "log10_prefactor": 14.8}, {"step": "C2* + H* → CHC*", "times": "2", "rev-vdW-DF2": [0.15, 1.15, 1.3, 3.4, 4.9], "r²SCAN+rVV10": [0.21, 1.24, 0.4, 2.6, 4.2], "optB88-vdW": [0.14, 1.19, 0.9, 3.0, 4.6], "RPBE": [0.1, 1.15, 1.3, 3.4, 4.9], "bonds_at_the_saddle": "C–H 1.39 Å", "log10_prefactor": 13.5}, {"step": "C* + H* → CH*", "times": "2", "rev-vdW-DF2": [0.01, 1.12, 1.5, 3.6, 5.0], "r²SCAN+rVV10": [0.03, 1.21, 0.5, 2.7, 4.3], "optB88-vdW": [-0.04, 1.13, 1.4, 3.5, 4.9], "RPBE": [-0.16, 1.08, 1.9, 3.9, 5.3], "bonds_at_the_saddle": "C–H 1.53 Å", "log10_prefactor": 13.4}, {"step": "C2* + CH* → CHCC*", "times": "2", "rev-vdW-DF2": [0.85, 1.33, -1.2, 1.3, 3.1], "r²SCAN+rVV10": [0.97, 1.46, -2.5, 0.2, 2.1], "optB88-vdW": [0.89, 1.36, -1.5, 1.0, 2.8], "RPBE": [0.89, 1.37, -1.6, 1.0, 2.8], "bonds_at_the_saddle": "C–C 1.95 Å", "log10_prefactor": 13.0}, {"step": "CHCC* + CHC* → CCHCHCC*", "times": "2", "rev-vdW-DF2": [0.28, 1.34, -1.6, 0.9, 2.7], "r²SCAN+rVV10": [0.41, 1.44, -2.6, 0.1, 2.0], "optB88-vdW": [0.2, 1.36, -1.7, 0.8, 2.6], "RPBE": [0.21, 1.38, -2.0, 0.6, 2.4], "bonds_at_the_saddle": "C–C 1.90 Å", "log10_prefactor": 12.8}, {"step": "2 N* → N2*", "times": "2/3", "rev-vdW-DF2": [1.97, 2.59, -13.7, -8.9, -5.6], "r²SCAN+rVV10": [2.1, 2.78, -15.8, -10.7, -7.0], "optB88-vdW": [2.07, 2.63, -14.1, -9.3, -5.8], "RPBE": [2.01, 2.6, -13.8, -9.0, -5.6], "bonds_at_the_saddle": "N–N 1.82 Å", "log10_prefactor": 13.8}, {"step": "N2* → N2(g)", "times": "2/3", "rev-vdW-DF2": [1.61, 1.61, -0.6, 2.4, 4.4], "r²SCAN+rVV10": [1.8, 1.8, -2.6, 0.7, 3.0], "optB88-vdW": [1.5, 1.5, 0.6, 3.3, 5.2], "RPBE": [0.78, 0.78, 8.3, 9.7, 10.6], "log10_prefactor": 16.5}]}]}, "competing_reactions": {"fastest_steps_of_each_reactant_and_ligand": {"MoH2Cp2*": [{"step": "MoH2Cp2* → MoHCp2* + H*, with no saddle by assumption", "values": "as above"}, {"step": "MoH2Cp2* → MoHCp2* + H*", "rev-vdW-DF2": [-0.2, 0.12, 12.1, 12.3, 12.5], "r²SCAN+rVV10": [-0.22, 0.15, 11.9, 12.1, 12.3], "optB88-vdW": [-0.19, 0.13, 12.0, 12.2, 12.4], "RPBE": [-0.21, 0.16, 11.8, 12.0, 12.2], "bonds_at_the_saddle": "Mo–H 2.42 Å", "log10_prefactor": 13.4}, {"step": "MoH2Cp2* → MoH2(Cp)* + (Cp)*", "rev-vdW-DF2": [-0.31, 0.31, 9.9, 10.6, 11.0], "r²SCAN+rVV10": [-0.38, 0.3, 10.0, 10.6, 11.0], "optB88-vdW": [-0.39, 0.27, 10.4, 10.9, 11.3], "RPBE": [-0.68, 0.18, 11.3, 11.7, 12.0], "bonds_at_the_saddle": "Mo–C 3.00 Å", "log10_prefactor": 13.3}, {"step": "MoH2Cp2* → MoH2Cp2(g)", "rev-vdW-DF2": [4.62, 4.62, -32.6, -23.8, -17.7], "r²SCAN+rVV10": [5.03, 5.03, -36.9, -27.4, -20.7], "optB88-vdW": [4.42, 4.42, -30.4, -22.0, -16.2], "RPBE": [2.34, 2.34, -8.3, -3.8, -0.7], "log10_prefactor": 16.8}], "(CH3)2NNH2*": [{"step": "(CH3)2NNH2* → N(CH3)2* + NH2*", "values": "as above"}, {"step": "(CH3)2NNH2* → CH3N(CH2)NH2* + H*", "rev-vdW-DF2": [-0.79, 0.5, 8.8, 9.4, 9.9], "r²SCAN+rVV10": [-0.89, 0.52, 8.5, 9.3, 9.8], "optB88-vdW": [-0.68, 0.58, 7.9, 8.7, 9.3], "RPBE": [-0.56, 0.63, 7.3, 8.2, 8.9], "bonds_at_the_saddle": "C–H 1.43 Å", "log10_prefactor": 13.8}, {"step": "(CH3)2NNH2* → (CH3)2NNH2(g)", "rev-vdW-DF2": [1.78, 1.78, -0.2, 3.0, 5.1], "r²SCAN+rVV10": [1.97, 1.97, -2.2, 1.3, 3.7], "optB88-vdW": [1.8, 1.8, -0.4, 2.7, 4.9], "RPBE": [0.61, 0.61, 12.3, 13.1, 13.1], "log10_prefactor": 18.6}], "(Cp)*": [{"step": "(Cp)* → CHCHCHCHCH*", "rev-vdW-DF2": [-0.53, 0.63, 6.7, 7.8, 8.6], "r²SCAN+rVV10": [-0.61, 0.65, 6.6, 7.7, 8.5], "optB88-vdW": [-0.52, 0.66, 6.4, 7.6, 8.4], "RPBE": [-0.46, 0.69, 6.2, 7.4, 8.2], "bonds_at_the_saddle": "C–C 2.00 Å", "log10_prefactor": 13.4}, {"step": "(Cp)* → cyclo[CCHCHCHCH]* + H*", "rev-vdW-DF2": [-0.31, 0.75, 6.2, 7.3, 8.2], "r²SCAN+rVV10": [-0.41, 0.75, 6.2, 7.4, 8.2], "optB88-vdW": [-0.29, 0.8, 5.7, 6.9, 7.8], "RPBE": [-0.27, 0.78, 5.9, 7.1, 8.0], "bonds_at_the_saddle": "C–H 1.51 Å", "log10_prefactor": 14.0}]}, "the_precursor_alone": {"about": "One dose and purge of the precursor on the clean face at 400 °C, in rev-vdW-DF2's simulation.", "gases_given_off_less_taken_up_per_nm2": {"H2(g)": 8.6, "MoH2Cp2(g)": -1.5, "C2H2(g)": 0.011, "CpH(g)": 0.0056}, "left_on_each_nm2": {"C2*": 6.4, "C*": 0.84, "CCHCHCC*": 0.23}, "one_of_its_routes": "MoH2Cp2(g) → Mo(s) + 6 H2(g) + 5 C2*", "steps": [{"step": "MoH2Cp2(g) → MoH2Cp2*", "values": "as above"}, {"step": "MoH2Cp2* → MoHCp2* + H*, with no saddle by assumption", "values": "as above"}, {"step": "MoHCp2* → MoCp2* + H*", "values": "as above"}, {"step": "MoCp2* → Mo(Cp)* + (Cp)*", "values": "as above"}, {"step": "Mo(Cp)* → Mo* + (Cp)*", "values": "as above"}, {"step": "(Cp)* → CHCHCHCHCH*", "times": "2", "values": "as above"}, {"step": "CHCHCHCHCH* → CHCHCCHCH* + H*", "times": "2", "rev-vdW-DF2": [-0.44, 0.43, 10.5, 11.0, 11.4], "r²SCAN+rVV10": [-0.53, 0.4, 10.7, 11.2, 11.6], "optB88-vdW": [-0.42, 0.48, 9.9, 10.5, 11.0], "RPBE": [-0.38, 0.49, 9.8, 10.5, 10.9], "bonds_at_the_saddle": "C–H 1.54 Å", "log10_prefactor": 14.8}, {"step": "CHCHCCHCH* → CHCHCCH* + CH*", "times": "2", "rev-vdW-DF2": [-0.7, 0.56, 7.8, 8.7, 9.4], "r²SCAN+rVV10": [-0.83, 0.51, 8.3, 9.2, 9.8], "optB88-vdW": [-0.64, 0.67, 6.5, 7.7, 8.6], "RPBE": [-0.72, 0.61, 7.2, 8.2, 9.0], "bonds_at_the_saddle": "C–C 1.90 Å", "log10_prefactor": 13.6}, {"step": "CHCHCCH* → C2H2* + CHC*", "times": "2", "rev-vdW-DF2": [-0.95, 0.41, 8.9, 9.6, 10.1], "r²SCAN+rVV10": [-1.09, 0.4, 9.0, 9.7, 10.2], "optB88-vdW": [-0.95, 0.46, 8.4, 9.2, 9.8], "RPBE": [-0.97, 0.46, 8.4, 9.2, 9.8], "bonds_at_the_saddle": "C–C 1.85 Å", "log10_prefactor": 13.2}, {"step": "C2H2* → CHC* + H*", "times": "2", "rev-vdW-DF2": [-0.03, 1.07, 3.5, 5.3, 6.5], "r²SCAN+rVV10": [-0.08, 1.12, 3.0, 4.8, 6.1], "optB88-vdW": [-0.01, 1.1, 3.2, 5.0, 6.3], "RPBE": [0.01, 1.12, 3.0, 4.9, 6.2], "bonds_at_the_saddle": "C–H 1.69 Å", "log10_prefactor": 14.7}, {"step": "CHC* → C2* + H*", "times": "4", "values": "as above"}, {"step": "CH* → C* + H*", "times": "2", "values": "as above"}, {"step": "2 C* → C2*", "values": "as above"}, {"step": "2 H* → H2*, with no saddle by assumption", "times": "6", "note": "Many starts of H2* fell apart as they relaxed on the learned potential PET-MAD, so the simulation lets it split and rejoin with no saddle, beside any path that has one. DFT didn't test that.", "reaction_energy_eV": {"rev-vdW-DF2": 1.01, "r²SCAN+rVV10": 1.13, "optB88-vdW": 0.99, "RPBE": 0.95}}, {"step": "H2* → H2(g)", "times": "6", "rev-vdW-DF2": [0.4, 0.4, 10.5, 11.1, 11.6], "r²SCAN+rVV10": [0.49, 0.49, 9.5, 10.3, 10.9], "optB88-vdW": [0.35, 0.35, 11.0, 11.6, 11.9], "RPBE": [0.21, 0.21, 12.6, 12.8, 13.0], "log10_prefactor": 14.7}, {"step": "Mo* → Mo(s)", "values": "as above"}]}, "by_thermodynamics": {"about": "Each reactant's most favourable overall reaction by itself or with the film, whatever its rate, among the calculated solids and this network's gases, by rev-vdW-DF2's free energy at 300 °C.", "MoH2Cp2": {"reaction": "19 Mo(s) + MoH2Cp2(g) → 10 Mo2C(s) + 6 H2(g)", "electronic energy, and free energy at 200, 300 and 400 °C with each gas at 1 bar, in eV": {"rev-vdW-DF2": [-7.08, -11.15, -11.71, -12.3], "r²SCAN+rVV10": [-6.01, -10.07, -10.64, -11.23], "optB88-vdW": [-6.64, -10.7, -11.27, -11.86], "RPBE": [-4.25, -8.32, -8.88, -9.47]}, "agreement": "The functionals agree on the sign at 300 °C, where they differ by up to 2.83 eV, or 27% of its mean size."}, "(CH3)2NNH2": {"reaction": "8 Mo(s) + (CH3)2NNH2(g) → 2 Mo2C(s) + 2 Mo2N(s) + 4 H2(g)", "electronic energy, and free energy at 200, 300 and 400 °C with each gas at 1 bar, in eV": {"rev-vdW-DF2": [-3.04, -5.58, -5.91, -6.26], "r²SCAN+rVV10": [-2.55, -5.09, -5.43, -5.77], "optB88-vdW": [-3.06, -5.6, -5.93, -6.28], "RPBE": [-1.41, -3.95, -4.28, -4.63]}, "agreement": "The functionals agree on the sign at 300 °C, where they differ by up to 1.65 eV, or 31% of its mean size."}}, "decomposition_in_the_gas": {"method": "Single points in Gaussian bases in our DFT code, on PBE0-D3(BJ) structures, for the single steps that a search with the learned potential OrbMol-v2 found likeliest. Saddles have transition-state theory's rates, and bonds that break without one a ceiling, from rejoining at every collision. The rates are for 10 Pa of the vapour in 100 Pa of N2, and are forward ones alone, so less is lost where the products rejoin. Surfaces, chains and routes of several steps aren't counted, and can be far faster. Against 5 measured rates of silanes' and aluminium alkyls' eliminations at high pressure, the rates were off by a mean factor of 18.1 in ωB97M-V, 19.8 in PBE0-D3(BJ) and 86.0 in r²SCAN-D4. As free-energy barriers, in ωB97M-V, 8 differences between them of over 0.2 eV (0.68 on average) were 29% off, and 100% had the right sign. So ωB97M-V missed our pass mark (tenfold, with differences under 50% off and 85% right in sign). No transition metal's rate was checked, nor the slowing at low pressure. These rates aren't in the simulation.", "MoH2Cp2": {"fastest_at_400_°C": "MoH2Cp2 → MoCp2 + H2", "doubts": ["Some of these results are doubtful; see the notes after them."], "log10 of a ceiling on the calculated channels' forward rate per second at 200, 300 and 400 °C": {"ωB97M-V": [-1.3, 1.6, 3.7], "PBE0-D3(BJ)": [-1.9, 1.2, 3.3], "r²SCAN-D4": [-2.4, 0.8, 3.0], "ωB97M(2)": [-4.0, -0.6, 1.8]}, "notes_on_the_results": {"doubts": ["The fastest channel, MoH2Cp2 → MoCp2 + H2, needs a change of spin, so its real rate may be lower by many powers of ten.", "CCSD(T)'s barrier of MoH2Cp2 → MoCp2 + H2 isn't given, as its restricted orbitals can't hold opposed spins."]}}, "(CH3)2NNH2": {"fastest_at_400_°C": "(CH3)2NNH2 → N(CH3)2 + NH2", "log10 of a ceiling on the calculated channels' forward rate per second at 200, 300 and 400 °C": {"ωB97M-V": [-9.6, -4.9, -1.7], "PBE0-D3(BJ)": [-8.5, -4.0, -1.1], "r²SCAN-D4": [-6.3, -2.5, 0.1], "ωB97M(2)": [-10.2, -5.3, -2.0], "CCSD(T)": [-9.4, -4.7, -1.6]}}}}, "simulated_growth": {"about": "Simulated every 25 °C. Growth is the metal's atoms a nm² in the last cycle, and counts from 0.15. It's unlimited, as in chemical vapour deposition, if it's over 30 or if a dose of the precursor by itself still deposits over a quarter as much after 200 to 1,900 s of it, on the shared steps, which lack any traps or routes that this cycle's add. That deposit may then still be changing, by tenfold or more. What one reactant deposits otherwise is named at about that share, and etching is a net loss of the metal. Such rates assume an endless supply of gas. Self-limited growth needn't be saturated, since the cycle may clear the residues that stop a reactant by itself. A window is where growth is self-limited, the metal's share of the deposit is within 9 at.% of the film's, the precursor doesn't go on depositing with its residues, and no foreign solid is named. One is named only if it's favoured at the end of every dose (in unlimited growth, of the precursor's), among the elements and the incomplete set of compounds, nearly all binary, that were calculated. The face also has to hold over one atom a nm² of each of its foreign elements, even if only in whole ligands, so a solid may be favoured within a window too. Of several, the one that gains most for each of its atoms is named, though another may be more stable. All four functionals put every checked deposition from a halide, a carbonyl or RuO4 too far uphill, by about half of its enthalpy's mean size, so a lack of growth, or etching, may be false even where they agree.", "doubt": "As the precursor lands, a ligand already lets go of much of its hold on the metal, so its binding includes that, and its first barriers aren't those of the whole molecule. Whether a search finds such a form is partly chance, and can make similar precursors' binding differ by over 2 eV. The precursor's carbon has no sink in the model's main runs, so any that stays shuts the face, and limits the growth by assumption. A lack of deposition by the precursor alone, or a window's upper end, is therefore no sign that it's stable. In the other limit, if its carbon can also become graphite with no barrier, which may be too easy, the precursor alone first goes on depositing at 75 °C in rev-vdW-DF2. Only bare C atoms and chains become graphite, so any other fragments can jam the face, and delay that by over 100 K.", "rev-vdW-DF2": {"outcomes": {"50 to 650 °C": "no growth of Mo, with solid C favoured"}, "°C": [100, 150, 200, 250, 300, 350, 400], "Mo in a cycle": [0, 0, 0, 0, 0, 0, 0], "Mo from the precursor alone, with no sink for its carbon": [0, 0, 0, 0, 0, 0, 0], "Mo from the precursor alone, if its residues can form solids, and its carbon graphite, with no barrier": [0.98, 12, 17, 18, 100, 930, 130000], "C left in broken ligands by its first dose": [17, 16, 16, 16, 15, 15, 15], "at_400_°C_where_the_cycles_give_no_growth": {"left_on_each_nm2": {"C2*": 6.4, "C*": 1.0, "CCHCHCC*": 0.18}}}, "r²SCAN+rVV10": {"outcomes": {"50 to 650 °C": "no growth of Mo, with solid C favoured"}, "°C": [100, 150, 200, 250, 300, 350, 400], "Mo in a cycle": [0, 0, 0, 0, 0, 0, 0], "Mo from the precursor alone, with no sink for its carbon": [0, 0, 0, 0, 0, 0, 0], "Mo from the precursor alone, if its residues can form solids, and its carbon graphite, with no barrier": [0.37, 4.4, 26, 17, 61, 510, 130000], "C left in broken ligands by its first dose": [17, 17, 16, 16, 16, 15, 15], "at_400_°C_where_the_cycles_give_no_growth": {"left_on_each_nm2": {"C2*": 6.5, "C*": 0.46, "CCHCHCC*": 0.26}}}, "optB88-vdW": {"outcomes": {"50 to 650 °C": "no growth of Mo, with solid C favoured"}, "°C": [100, 150, 200, 250, 300, 350, 400], "Mo in a cycle": [0, 0, 0, 0, 0, 0, 0], "Mo from the precursor alone, with no sink for its carbon": [0, 0, 0, 0, 0, 0, 0], "Mo from the precursor alone, if its residues can form solids, and its carbon graphite, with no barrier": [0.056, 0, 16, 14, 26, 180, 1400], "C left in broken ligands by its first dose": [17, 16, 16, 16, 16, 15, 15], "at_400_°C_where_the_cycles_give_no_growth": {"left_on_each_nm2": {"C2*": 6.2, "C*": 1.3, "CCHCHCC*": 0.22}}}, "RPBE": {"outcomes": {"50 to 650 °C": "no growth of Mo, with solid C favoured"}, "°C": [100, 150, 200, 250, 300, 350, 400], "Mo in a cycle": [0, 0, 0, 0, 0, 0, 0], "Mo from the precursor alone, with no sink for its carbon": [0, 0, 0, 0, 0, 0, 0], "Mo from the precursor alone, if its residues can form solids, and its carbon graphite, with no barrier": [0.16, 6.5, 11, 120, 1600, 17000, 130000], "C left in broken ligands by its first dose": [14, 14, 13, 13, 13, 12, 12], "at_400_°C_where_the_cycles_give_no_growth": {"left_on_each_nm2": {"C2*": 5.9, "N*": 1.2, "C*": 0.94}, "most_limiting_step": "The face is still slowly filling with C, of which the doses remove less than they bring."}}, "rev-vdW-DF2, if every adsorbate crowds every other": {"50 to 650 °C": "no growth of Mo, with solid C favoured"}}, "one_simulated_cycle": {"about": "Cycle 100 of rev-vdW-DF2's simulation at 400 °C, on each nm². Only the largest amounts are given.", "doses": [{"dose": "MoH2Cp2", "gases_given_off_less_taken_up": {}, "left_after_its_purge": {"C2*": 6.4, "C*": 1.0, "CCHCHCC*": 0.18}}, {"dose": "(CH3)2NNH2", "gases_given_off_less_taken_up": {}, "left_after_its_purge": {"C2*": 6.4, "C*": 1.0, "CCHCHCC*": 0.18}}]}, "simulated_window_up_to_400_°C": {"rev-vdW-DF2": "none", "r²SCAN+rVV10": "none", "optB88-vdW": "none", "RPBE": "none", "agreement": "No functional has one.", "rev-vdW-DF2, if every adsorbate crowds every other": "none"}}